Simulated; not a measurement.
{"formula": "BaZrAs2", "space_group": "R-3m", "property": "relaxed structure and formation energy", "method": {"name": "r²SCAN+rVV10", "program": "dft"}, "notes": ["A learned potential took the relaxation's first steps, and DFT finished it. No distortion of lower symmetry was looked for, except any that an order of spins or orbitals brings, so the crystal may be unstable against one.", "The hull is built from a list of measured and predicted phases of these elements, in the same method. Most of those were relaxed by a learned potential and then loosely by DFT, which in a few left the potential's cell as it was.", "In our tests the cohesive energies of 22 transition metals missed by 0.4 eV per atom on average, and a compound carries its elements' errors in proportion.", "The states at the Fermi level are averaged over about 0.1 eV.", "Our list of phases has no other structure of this formula, so none was compared."], "values": {"formation_energy_eV_per_atom": -1.345, "energy_above_hull_meV_per_atom": 0, "cohesive_energy_eV_per_atom": 4.93, "band_gap_eV": 0.0, "states_at_fermi_level_per_eV_per_atom": 0.13, "unenhanced_sommerfeld_coefficient_mJ_per_K2_per_mol_of_atoms": 0.31, "density_g_per_cm3": 5.89, "volume_Å3_per_atom": 26.66, "magnetic_order": "none", "dimensions_of_bonding": 3, "is_polar": false, "nearest_neighbours_Å": {"Zr–As": 2.78, "Ba–As": 3.23}, "neighbours": {"Ba": "6 As at 3.23 Å [BaAs₆ octahedron, angles 78 to 102°]", "Zr": "6 As at 2.78 Å [ZrAs₆ octahedron, angles 86 to 94°]", "As": "3 Zr at 2.78 Å and 3 Ba at 3.23 Å"}, "lowest_mixture_of_other_formulas": [{"formula": "ZrAs", "space_group": "P6_3/mmc", "share_of_atoms": 0.5, "formation_energy_eV_per_atom": -1.352, "structure_is_from": "the Materials Project"}, {"formula": "Ba5As4", "space_group": "Cmce", "share_of_atoms": 0.281, "formation_energy_eV_per_atom": -1.375, "structure_is_by_analogy": true}, {"formula": "Ba3As4", "space_group": "Fdd2", "share_of_atoms": 0.219, "formation_energy_eV_per_atom": -1.213, "structure_is_by_analogy": true}], "energy_above_that_mixture_meV_per_atom": -17}, "structure": {"cell": {"a": 4.084, "c": 22.149}, "sites": [["Ba", "3a", 0, 0, 0], ["Zr", "3b", 0, 0, 0.5], ["As", "6c", 0, 0, 0.2334]], "relaxed_in": "r²SCAN+rVV10", "before_relaxation": {"source": "a calculated one from the Alexandria database", "space_group": "R-3m", "cell": {"a": 4.117, "c": 22.314}, "sites": [["Ba", "3a", 0, 0, 0], ["Zr", "3b", 0, 0, 0.5], ["As", "6c", 0, 0, 0.2331]]}}, "notes_on_the_results": {"notes": ["Through its 6 As, Ba shares edges with 6 Ba and 6 Zr, and corners with 6 Zr. Through its 6 As, Zr shares edges with 6 Ba and 6 Zr, and corners with 6 Ba.", "The formation energy is relative to bcc Ba, ω-Zr (lower in r²SCAN+rVV10 than its usual form) and grey As.", "The relaxed crystal is itself among the listed phases, one from Alexandria.", "No moments survive from a start with parallel spins.", "Its electrons could fill whole bands, but these overlap the next by at least 0.74 eV."], "on_the_method": {"known_error": "On compounds with a large volume per atom in our tests, it missed measured formation enthalpies by 0.06 eV per atom and volumes by 1.7% on average. Its competing phases and elements may have used any of our builds. Put on one zero, their energies agreed within 0.13 meV per atom in nine of ten, but about one magnetic run in fifty ended in another state."}}, "run_times": {"relaxation_and_ground_state": ["The learned potential PET-MAD, first guess at the structure, which DFT may not use (4 atoms): 16 s on 4 vCPUs (Intel Xeon).", "r²SCAN+rVV10 single point, 3 runs (4 atoms): from 6 s (100 k-points, spin-polarised) to 8 s (338 k-points, spin-polarised, light settings) on 4 vCPUs (AMD EPYC), summing to 20 s.", "r²SCAN+rVV10 relaxation (4 atoms, 392 k-points, 4 steps): 10 s on 4 vCPUs (AMD EPYC).", "r²SCAN+rVV10 relaxation (4 atoms, 2,048 k-points, 4 steps): 12 s on 16 vCPUs (AMD EPYC).", "r²SCAN+rVV10 single point with band energies (4 atoms, 500 k-points, bands at 213 k-points): 12 s on 4 vCPUs (AMD EPYC).", "Together these used 7.1 vCPU-minutes."]}}